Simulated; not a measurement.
{"formula": "MgRh3Al2", "space_group": "P4/mmm", "property": "orbital make-up of the electronic states", "method": {"name": "r²SCAN, with Löwdin's projections of the states", "program": "our DFT code", "known_error": "In our tests on 61 crystals, our DFT code and VASP agreed within 0.05 eV on a centre and 1 point on a share nine times in ten, but another choice of orbitals often changes a share by 10 to 60% of itself, and typically moves a centre by 0.1 eV, or by 0.3 for an early metal's d and 0.7 for a metal's p."}, "notes": ["Our DFT code projects the states on free atoms' orbitals, made orthogonal by Löwdin's method, and our own script averages over energy, so counts and shares are approximate.", "A shell's centre is the mean energy of the middle 80% of its filled states, over all its element's atoms, and its marks are the means around their 10% and 90% points. Its count includes its share of the bonds, so a formally empty shell has one too.", "Energies are from the Fermi level, and states are counted down to −12 eV, or −17 for Al 3p. A shell may have gaps between its marks, so its centre is a mean and needn't be a level. Weight in a distant band can pull a mark far out, and the centre too.", "Densities of states are of both spins, and are converged to about 5%, except beside narrow peaks and in dips. Those at the Fermi level are averaged over about 0.1 eV, so beside a steep edge they take in its tail.", "The rest of the states lies in shells that aren't named, such as most elements' outer s, or in no orbital, as between the atoms. Most metals' empty p shells aren't projected on, so their neighbours' counts and shares take in part of that weight."], "values": {"filled_shells": {"Rh 4d": {"electrons_per_atom": 8.6, "centre_eV": -2.66, "lower_mark_eV": -4.8, "upper_mark_eV": -1.1}, "Al 3p": {"electrons_per_atom": 2.1, "centre_eV": -4.06, "lower_mark_eV": -7.2, "upper_mark_eV": -1.1}}, "states_at_the_fermi_level_per_eV_per_atom": 0.2, "mean_states_per_eV_per_atom_in_ranges_from_the_fermi_level": {"−1.5 to 0 eV": 0.67, "−0.3 to 0 eV": 0.23, "0 to 0.3 eV": 0.17, "0 to 1.5 eV": 0.27}, "shares_at_the_fermi_level_percent": {"Rh 4d": 66, "Al 3p": 17, "the rest": 17}, "states_at_the_fermi_level_per_eV_per_atom_of_its_element": {"Rh 4d": 0.27, "Al 3p": 0.11}}, "structure": {"cell": {"a": 2.998, "c": 9.117}, "sites": [["Mg", "1a", 0, 0, 0], ["Rh", "1d", 0.5, 0.5, 0.5], ["Rh", "2h", 0.5, 0.5, 0.1805], ["Al", "2g", 0, 0, 0.3334]], "relaxed_in": "r²SCAN", "starting_structure": "a calculated one from the Open Quantum Materials Database"}, "ground_state": {"method": "r²SCAN", "program": "our DFT code", "energy_above_hull_meV_per_atom": 6, "magnetic_order": "none"}, "notes_on_the_results": {"notes": ["Within 1.5 eV of the Fermi level the density of states, per eV and atom and averaged over about 0.1 eV, is highest (1.48) at the lower end of that range. Within 1.5 eV of the Fermi level it is lowest (0.13) at +0.35 eV.", "The remaining notes are on the crystal's structure and ground state.", "The crystal lies 6 meV per atom above another structure of this formula, one built by analogy with a form of Y₃MgAl₂, in space group P-3m1."]}, "run_times": {"this_property": ["Our DFT code, r²SCAN single point with density of states (6 atoms, 576 k-points, 3,872-point k-mesh for the density of states): 30 s on 4 vCPUs (AMD EPYC)."]}}